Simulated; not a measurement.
{"material": "amorphous Al₀.₈Sn₀.₂O₁.₃₇N₀.₁₅ on GaN", "family": "amorphous insulators on GaN and silicon carbide", "design": {"channel": "GaN", "host": "Al", "guest": "Sn", "share": 0.2, "nitrogen": 0.1}, "what": "one periodic stack of amorphous Al₀.₈Sn₀.₂O₁.₃₇N₀.₁₅ and GaN(0001), with two interfaces", "formula": "Al40Ga120Sn10H18N128O77", "method": "Quenched from the melt with the learned potential PET-MAD, and partly relaxed in r²SCAN with the channel's inner planes held. The barriers use this stack's line-up, HSE06 edges for the channel, and dielectric-dependent PBE0 edges for the vibrating glass. The channel is two mirrored halves, whose backs are capped with hydrogen and face each other across a gap.", "check_against_measurements": {"summary": "Barriers for holes were compared with 18 photoemission values from three groups, mostly of simple oxides on GaN. A change of insulator within one group's values was 0.63 eV off, against 1.03 eV for predicting no change, but among the metal oxides alone it was hardly better than predicting no change. Barriers for electrons failed the same check (1.6 eV off, no better than no change), and oxynitrides, the interface's own dipole and the other properties are unchecked.", "properties": {"barrier for holes": {"bar": "missed, with an error in a change of 0.63 eV, where 0.5 was allowed and predicting no change gives 1.03", "least_change_taken_as_resolved": "0.65 eV"}}, "failed": {"barrier for electrons": "an error in a change of 1.63 eV, against a bar of 0.50 and 1.60 for predicting no change"}}, "known_limit": "Against 12 measured cases on GaN and SiC, ten of this method's conduction edges were within about 0.8 eV, as often high as low. MgO's was about 3 eV too low, and that of an oxide of Al and Ti 1.5 eV too high. So a change in the barrier for electrons between insulators was no better than predicting none.", "caveats": ["By our own rule, a cell is partly crystallised if its cations' strongest Bragg peak is over half a perfect crystal's. Glassy ones have 0.15 to 0.4 of it, and some lie between.", "The hybrid's gaps of these glasses can miss those of real films by about 2 eV either way. Silica's is 9.9 eV against a measured 8.9 (Afanas'ev and Stesmans, 2000), and MgO's barriers on GaN are 2.3 eV for holes and 0.1 for electrons, against a measured 1.2 and 2.8 (Supardan and colleagues, 2019)."], "against_photoemission": "This very pair wasn't compared. In the check's Al₂O₃ on GaN, the insulator's conduction edge over the channel's valence edge is 0.13 eV above the median of 3 series of measurements (whose values span 0.8 eV), and the barrier for holes is within 0.1 eV of the median of 2 series of measurements (whose values span 0.8 eV). Nitrogen moves the valence edge, and this design may miss by another amount.", "quench_ps": 14.1, "partly_crystallised": false, "strongest_bragg_peak_of_the_cations": 0.218, "barriers_ev": {"electrons": 0.995, "holes": 0.701}, "r2scan_gap_at_one_k_point_ev": 1.246, "largest_force_left_ev_angstrom": 0.085, "structure_from_learned_potential": {"lattice_angstrom": [[9.567, 5.524, 0.0], [-9.567, 5.524, 0.0], [0.0, 0.0, 45.711]], "sites_fractional": [["Ga", 0.0017, 0.5046, 0.6145], ["Ga", 0.1792, 0.835, 0.6163], ["Ga", 0.0073, 1.0, 0.6105], ["Ga", 0.1657, 0.3302, 0.6135], ["Ga", 0.3245, 0.6577, 0.6154], ["Ga", 0.3336, 0.1652, 0.612], ["Ga", 0.4983, 0.4959, 0.6149], ["Ga", 0.6761, 0.8384, 0.6155], ["Ga", 0.5028, 0.0008, 0.6139], ["Ga", 0.6641, 0.3346, 0.613], ["Ga", 0.8372, 0.6709, 0.6123], ["Ga", 0.8384, 0.1744, 0.6124], ["N", 0.1669, 0.6665, 0.5992], ["N", 0.3378, 0.0006, 0.5996], ["N", 0.1691, 0.1678, 0.598], ["N", 0.3346, 0.4977, 0.5998], ["N", 0.5011, 0.8286, 0.6026], ["N", 0.4992, 0.3335, 0.5988], ["N", 0.6662, 0.6674, 0.6013], ["N", 0.838, 0.0034, 0.5996], ["N", 0.667, 0.1688, 0.5995], ["N", 0.8331, 0.5008, 0.5998], ["N", 0.0077, 0.8312, 0.5995], ["N", 0.0049, 0.3403, 0.5998], ["Ga", 0.1667, 0.6668, 0.5572], ["Ga", 0.3334, 0.9993, 0.557], ["Ga", 0.1674, 0.1676, 0.5561], ["Ga", 0.3336, 0.4999, 0.5574], ["Ga", 0.4997, 0.8319, 0.5582], ["Ga", 0.4999, 0.3337, 0.5567], ["Ga", 0.6658, 0.6665, 0.5575], ["Ga", 0.8335, 0.0003, 0.5568], ["Ga", 0.6661, 0.167, 0.5569], ["Ga", 0.8337, 0.4998, 0.557], ["Ga", 0.0019, 0.8324, 0.5569], ["Ga", 0.0014, 0.3351, 0.557], ["N", 0.0, 0.5, 0.543], ["N", 0.1667, 0.8333, 0.543], ["N", 0.0, 0.0, 0.543], ["N", 0.1667, 0.3333, 0.543], ["N", 0.3333, 0.6667, 0.543], ["N", 0.3333, 0.1667, 0.543], ["N", 0.5, 0.5, 0.543], ["N", 0.6667, 0.8333, 0.543], ["N", 0.5, 0.0, 0.543], ["N", 0.6667, 0.3333, 0.543], ["N", 0.8333, 0.6667, 0.543], ["N", 0.8333, 0.1667, 0.543], ["Ga", 0.0, 0.5, 0.5002], ["Ga", 0.1667, 0.8333, 0.5002], ["Ga", 0.0, 0.0, 0.5002], ["Ga", 0.1667, 0.3333, 0.5002], ["Ga", 0.3333, 0.6667, 0.5002], ["Ga", 0.3333, 0.1667, 0.5002], ["Ga", 0.5, 0.5, 0.5002], ["Ga", 0.6667, 0.8333, 0.5002], ["Ga", 0.5, 0.0, 0.5002], ["Ga", 0.6667, 0.3333, 0.5002], ["Ga", 0.8333, 0.6667, 0.5002], ["Ga", 0.8333, 0.1667, 0.5002], ["N", 0.1667, 0.6667, 0.4862], ["N", 0.3333, 1.0, 0.4862], ["N", 0.1667, 0.1667, 0.4862], ["N", 0.3333, 0.5, 0.4862], ["N", 0.5, 0.8333, 0.4862], ["N", 0.5, 0.3333, 0.4862], ["N", 0.6667, 0.6667, 0.4862], ["N", 0.8333, 1.0, 0.4862], ["N", 0.6667, 0.1667, 0.4862], ["N", 0.8333, 0.5, 0.4862], ["N", 0.0, 0.8333, 0.4862], ["N", 1.0, 0.3333, 0.4862], ["Ga", 0.1667, 0.6667, 0.4433], ["Ga", 0.3333, 1.0, 0.4433], ["Ga", 0.1667, 0.1667, 0.4433], ["Ga", 0.3333, 0.5, 0.4433], ["Ga", 0.5, 0.8333, 0.4433], ["Ga", 0.5, 0.3333, 0.4433], ["Ga", 0.6667, 0.6667, 0.4433], ["Ga", 0.8333, 1.0, 0.4433], ["Ga", 0.6667, 0.1667, 0.4433], ["Ga", 0.8333, 0.5, 0.4433], ["Ga", 0.0, 0.8333, 0.4433], ["Ga", 1.0, 0.3333, 0.4433], ["N", 0.0, 0.5, 0.4293], ["N", 0.1667, 0.8333, 0.4293], ["N", 0.0, 0.0, 0.4293], ["N", 0.1667, 0.3333, 0.4293], ["N", 0.3333, 0.6667, 0.4293], ["N", 0.3333, 0.1667, 0.4293], ["N", 0.5, 0.5, 0.4293], ["N", 0.6667, 0.8333, 0.4293], ["N", 0.5, 0.0, 0.4293], ["N", 0.6667, 0.3333, 0.4293], ["N", 0.8333, 0.6667, 0.4293], ["N", 0.8333, 0.1667, 0.4293], ["Ga", 0.0, 0.5, 0.3865], ["Ga", 0.1667, 0.8333, 0.3865], ["Ga", 0.0, 0.0, 0.3865], ["Ga", 0.1667, 0.3333, 0.3865], ["Ga", 0.3333, 0.6667, 0.3865], ["Ga", 0.3333, 0.1667, 0.3865], ["Ga", 0.5, 0.5, 0.3865], ["Ga", 0.6667, 0.8333, 0.3865], ["Ga", 0.5, 0.0, 0.3865], ["Ga", 0.6667, 0.3333, 0.3865], ["Ga", 0.8333, 0.6667, 0.3865], ["Ga", 0.8333, 0.1667, 0.3865], ["N", 0.1667, 0.6667, 0.3725], ["N", 0.3333, 1.0, 0.3725], ["N", 0.1667, 0.1667, 0.3725], ["N", 0.3333, 0.5, 0.3725], ["N", 0.5, 0.8333, 0.3725], ["N", 0.5, 0.3333, 0.3725], ["N", 0.6667, 0.6667, 0.3725], ["N", 0.8333, 1.0, 0.3725], ["N", 0.6667, 0.1667, 0.3725], ["N", 0.8333, 0.5, 0.3725], ["N", 0.0, 0.8333, 0.3725], ["N", 1.0, 0.3333, 0.3725], ["H", 0.3333, 1.0, 0.3502], ["H", 0.1667, 0.1667, 0.3502], ["H", 0.3333, 0.5, 0.3502], ["H", 0.5, 0.8333, 0.3502], ["H", 0.6667, 0.6667, 0.3502], ["H", 0.6667, 0.1667, 0.3502], ["H", 0.8333, 0.5, 0.3502], ["H", 0.0, 0.8333, 0.3502], ["H", 1.0, 0.3333, 0.3502], ["Ga", 0.0006, 0.5024, 0.9982], ["Ga", 0.1688, 0.8299, 0.0018], ["Ga", 0.9985, 0.0004, 0.9996], ["Ga", 0.1602, 0.3363, 0.9997], ["Ga", 0.3348, 0.6699, 0.0017], ["Ga", 0.3303, 0.167, 0.9991], ["Ga", 0.4971, 0.5013, 0.0048], ["Ga", 0.6683, 0.8333, 0.9979], ["Ga", 0.4995, 0.0028, 0.9984], ["Ga", 0.6612, 0.3326, 0.0005], ["Ga", 0.8358, 0.6675, 0.9997], ["Ga", 0.8275, 0.1691, 0.0], ["N", 0.1647, 0.6619, 0.0153], ["N", 0.3312, 0.0014, 0.014], ["N", 0.1636, 0.1695, 0.0129], ["N", 0.3278, 0.5007, 0.0155], ["N", 0.5035, 0.8361, 0.0136], ["N", 0.4953, 0.3312, 0.0149], ["N", 0.6694, 0.667, 0.0143], ["N", 0.8336, 0.004, 0.0131], ["N", 0.662, 0.1674, 0.0145], ["N", 0.8318, 0.4991, 0.0128], ["N", 0.0016, 0.8347, 0.0141], ["N", 0.9947, 0.3349, 0.0138], ["Ga", 0.166, 0.6652, 0.0574], ["Ga", 0.3337, 0.0005, 0.0566], ["Ga", 0.1665, 0.1672, 0.0562], ["Ga", 0.3317, 0.4999, 0.0576], ["Ga", 0.5013, 0.8344, 0.0563], ["Ga", 0.4993, 0.332, 0.0573], ["Ga", 0.6682, 0.668, 0.057], ["Ga", 0.8333, 0.0006, 0.0561], ["Ga", 0.6658, 0.1662, 0.0568], ["Ga", 0.8335, 0.4999, 0.0562], ["Ga", 0.0003, 0.8337, 0.0568], ["Ga", 0.9993, 0.3338, 0.0565], ["N", 0.0, 0.5, 0.0708], ["N", 0.1667, 0.8333, 0.0708], ["N", 0.0, 0.0, 0.0708], ["N", 0.1667, 0.3333, 0.0708], ["N", 0.3333, 0.6667, 0.0708], ["N", 0.3333, 0.1667, 0.0708], ["N", 0.5, 0.5, 0.0708], ["N", 0.6667, 0.8333, 0.0708], ["N", 0.5, 0.0, 0.0708], ["N", 0.6667, 0.3333, 0.0708], ["N", 0.8333, 0.6667, 0.0708], ["N", 0.8333, 0.1667, 0.0708], ["Ga", 0.0, 0.5, 0.1136], ["Ga", 0.1667, 0.8333, 0.1136], ["Ga", 0.0, 0.0, 0.1136], ["Ga", 0.1667, 0.3333, 0.1136], ["Ga", 0.3333, 0.6667, 0.1136], ["Ga", 0.3333, 0.1667, 0.1136], ["Ga", 0.5, 0.5, 0.1136], ["Ga", 0.6667, 0.8333, 0.1136], ["Ga", 0.5, 0.0, 0.1136], ["Ga", 0.6667, 0.3333, 0.1136], ["Ga", 0.8333, 0.6667, 0.1136], ["Ga", 0.8333, 0.1667, 0.1136], ["N", 0.1667, 0.6667, 0.1276], ["N", 0.3333, 1.0, 0.1276], ["N", 0.1667, 0.1667, 0.1276], ["N", 0.3333, 0.5, 0.1276], ["N", 0.5, 0.8333, 0.1276], ["N", 0.5, 0.3333, 0.1276], ["N", 0.6667, 0.6667, 0.1276], ["N", 0.8333, 1.0, 0.1276], ["N", 0.6667, 0.1667, 0.1276], ["N", 0.8333, 0.5, 0.1276], ["N", 0.0, 0.8333, 0.1276], ["N", 1.0, 0.3333, 0.1276], ["Ga", 0.1667, 0.6667, 0.1704], ["Ga", 0.3333, 1.0, 0.1704], ["Ga", 0.1667, 0.1667, 0.1704], ["Ga", 0.3333, 0.5, 0.1704], ["Ga", 0.5, 0.8333, 0.1704], ["Ga", 0.5, 0.3333, 0.1704], ["Ga", 0.6667, 0.6667, 0.1704], ["Ga", 0.8333, 1.0, 0.1704], ["Ga", 0.6667, 0.1667, 0.1704], ["Ga", 0.8333, 0.5, 0.1704], ["Ga", 0.0, 0.8333, 0.1704], ["Ga", 1.0, 0.3333, 0.1704], ["N", 0.0, 0.5, 0.1845], ["N", 0.1667, 0.8333, 0.1845], ["N", 0.0, 0.0, 0.1845], ["N", 0.1667, 0.3333, 0.1845], ["N", 0.3333, 0.6667, 0.1845], ["N", 0.3333, 0.1667, 0.1845], ["N", 0.5, 0.5, 0.1845], ["N", 0.6667, 0.8333, 0.1845], ["N", 0.5, 0.0, 0.1845], ["N", 0.6667, 0.3333, 0.1845], ["N", 0.8333, 0.6667, 0.1845], ["N", 0.8333, 0.1667, 0.1845], ["Ga", 0.0, 0.5, 0.2273], ["Ga", 0.1667, 0.8333, 0.2273], ["Ga", 0.0, 0.0, 0.2273], ["Ga", 0.1667, 0.3333, 0.2273], ["Ga", 0.3333, 0.6667, 0.2273], ["Ga", 0.3333, 0.1667, 0.2273], ["Ga", 0.5, 0.5, 0.2273], ["Ga", 0.6667, 0.8333, 0.2273], ["Ga", 0.5, 0.0, 0.2273], ["Ga", 0.6667, 0.3333, 0.2273], ["Ga", 0.8333, 0.6667, 0.2273], ["Ga", 0.8333, 0.1667, 0.2273], ["N", 0.1667, 0.6667, 0.2413], ["N", 0.3333, 1.0, 0.2413], ["N", 0.1667, 0.1667, 0.2413], ["N", 0.3333, 0.5, 0.2413], ["N", 0.5, 0.8333, 0.2413], ["N", 0.5, 0.3333, 0.2413], ["N", 0.6667, 0.6667, 0.2413], ["N", 0.8333, 1.0, 0.2413], ["N", 0.6667, 0.1667, 0.2413], ["N", 0.8333, 0.5, 0.2413], ["N", 0.0, 0.8333, 0.2413], ["N", 1.0, 0.3333, 0.2413], ["H", 0.3333, 1.0, 0.2636], ["H", 0.1667, 0.1667, 0.2636], ["H", 0.3333, 0.5, 0.2636], ["H", 0.5, 0.8333, 0.2636], ["H", 0.6667, 0.6667, 0.2636], ["H", 0.6667, 0.1667, 0.2636], ["H", 0.8333, 0.5, 0.2636], ["H", 0.0, 0.8333, 0.2636], ["H", 1.0, 0.3333, 0.2636], ["O", 0.7802, 0.2105, 0.8606], ["Al", 0.5638, 0.3868, 0.8769], ["Sn", 0.9156, 0.0802, 0.7971], ["N", 0.1666, 0.1047, 0.9029], ["O", 0.0934, 0.5224, 0.708], ["O", 0.3127, 0.1704, 0.958], ["O", 0.023, 0.4419, 0.8605], ["O", 0.1844, 0.2995, 0.8553], ["O", 0.1089, 0.5512, 0.798], ["O", 0.2682, 0.5033, 0.7579], ["O", 0.6231, 0.321, 0.96], ["O", 0.1689, 0.3006, 0.6537], ["Al", 0.6736, 0.9817, 0.7383], ["O", 0.982, 0.5416, 0.6544], ["Sn", 0.898, 0.8643, 0.6772], ["O", 0.491, 0.2242, 0.9069], ["O", 0.5375, 0.4883, 0.7354], ["Al", 0.931, 0.8413, 0.8269], ["O", 0.5332, 0.7522, 0.8881], ["Al", 0.9893, 0.9601, 0.8864], ["Al", 0.2281, 0.8456, 0.7253], ["O", 0.2428, 0.8222, 0.6532], ["N", 0.319, 0.0136, 0.8034], ["Al", 0.9659, 0.108, 0.7299], ["O", 0.1216, 0.8681, 0.9214], ["Sn", 0.4977, 0.3744, 0.9368], ["O", 0.7071, 0.8247, 0.9602], ["Al", 0.3472, 0.8269, 0.9447], ["Al", 0.1474, 0.6551, 0.6754], ["Al", 0.442, 0.8626, 0.7702], ["O", 0.9463, 0.6104, 0.7528], ["Al", 0.1454, 0.9347, 0.7881], ["Al", 0.5095, 0.5908, 0.8904], ["O", 0.0628, 0.2815, 0.8053], ["O", 0.0764, 0.7551, 0.7015], ["Al", 0.9802, 0.5999, 0.7908], ["Sn", 0.6835, 0.5233, 0.8211], ["O", 0.0262, 0.0592, 0.6984], ["O", 0.5987, 0.2148, 0.8089], ["O", 0.6786, 0.3142, 0.7503], ["O", 0.5195, 0.5228, 0.8554], ["Al", 0.3062, 0.463, 0.6695], ["O", 0.333, 0.1663, 0.6522], ["O", 0.8192, 0.1204, 0.7138], ["O", 0.5726, 0.927, 0.7031], ["O", 0.8163, 0.4614, 0.8016], ["O", 0.2904, 0.5137, 0.828], ["O", 0.4624, 0.3674, 0.8087], ["Al", 0.1086, 0.3885, 0.837], ["O", 0.8349, 0.6803, 0.654], ["O", 0.5268, 0.9764, 0.8505], ["N", 0.8398, 0.9834, 0.7573], ["Al", 0.1656, 0.0323, 0.939], ["N", 0.6262, 0.5269, 0.9069], ["O", 0.3648, 0.9995, 0.7097], ["Al", 0.8528, 0.3883, 0.8728], ["Al", 0.6595, 0.1255, 0.8325], ["O", 0.3148, 0.9856, 0.8677], ["O", 0.2589, 0.5818, 0.6525], ["Al", 0.8442, 0.8225, 0.9439], ["O", 0.7415, 0.8866, 0.6567], ["O", 0.1194, 0.2468, 0.7472], ["O", 0.1839, 0.7866, 0.963], ["Al", 0.4683, 0.3098, 0.6724], ["O", 0.7689, 0.1395, 0.8032], ["Al", 0.7569, 0.2885, 0.7838], ["O", 0.3082, 0.2741, 0.6962], ["Al", 0.0208, 0.6859, 0.9403], ["N", 0.4864, 0.9959, 0.9577], ["O", 0.6548, 0.3793, 0.6523], ["O", 0.8789, 0.6914, 0.959], ["N", 0.9208, 0.3276, 0.762], ["O", 0.4556, 0.4852, 0.9655], ["O", 0.8164, 0.211, 0.9609], ["O", 0.3985, 0.2065, 0.7569], ["Al", 0.4854, 0.1426, 0.7335], ["O", 0.3341, 0.5176, 0.7056], ["O", 0.7931, 0.8877, 0.8143], ["Sn", 0.1556, 0.7991, 0.8814], ["Al", 0.8275, 0.1309, 0.8886], ["Al", 0.6368, 0.4152, 0.727], ["Al", 0.8162, 0.5176, 0.6663], ["Al", 0.9447, 0.3493, 0.9388], ["O", 0.839, 0.7755, 0.7152], ["O", 0.3986, 0.8125, 0.8062], ["O", 0.5746, 0.8204, 0.7617], ["O", 0.6568, 0.0359, 0.9053], ["O", 0.8066, 0.3289, 0.9124], ["O", 0.9955, 0.5153, 0.9558], ["Sn", 0.6328, 0.1631, 0.9351], ["Al", 0.2646, 0.6521, 0.8183], ["O", 0.5333, 0.0092, 0.6542], ["O", 0.1208, 0.8897, 0.7497], ["O", 0.0165, 0.7646, 0.8043], ["O", 0.9837, 0.2565, 0.9112], ["O", 0.8459, 0.2055, 0.6516], ["Sn", 0.7194, 0.0479, 0.6748], ["Al", 0.1721, 0.1532, 0.6715], ["O", 0.3398, 0.8217, 0.906], ["O", 0.1502, 0.3777, 0.9601], ["O", 0.9708, 0.631, 0.9], ["O", 0.3032, 0.7452, 0.6985], ["Al", 0.3637, 0.3939, 0.8377], ["Al", 0.1005, 0.3829, 0.7724], ["Al", 0.7128, 0.8055, 0.7793], ["O", 0.2292, 0.7459, 0.8463], ["O", 0.8034, 0.6956, 0.8481], ["Al", 0.805, 0.6324, 0.8854], ["O", 0.0441, 0.8832, 0.8599], ["O", 0.7979, 0.4938, 0.7046], ["O", 0.8597, 0.8082, 0.9059], ["Al", 0.3198, 0.5075, 0.9484], ["O", 0.9086, 0.0479, 0.8739], ["O", 0.0513, 0.0085, 0.8053], ["Al", 0.3291, 0.1302, 0.8839], ["Al", 0.5099, 0.8917, 0.8861], ["Sn", 0.3328, 0.3714, 0.7356], ["O", 0.7046, 0.647, 0.7875], ["Sn", 0.1681, 0.287, 0.898], ["Al", 0.3575, 0.9239, 0.8323], ["O", 0.2857, 0.7584, 0.7505], ["O", 0.4617, 0.4639, 0.6554], ["O", 0.5415, 0.2692, 0.7034], ["O", 0.006, 0.9792, 0.9583], ["O", 0.0514, 0.9929, 0.6495], ["Al", 0.9689, 0.7527, 0.731], ["Al", 0.4096, 0.9094, 0.6821], ["Al", 0.4361, 0.1987, 0.7953], ["Sn", 0.9141, 0.4375, 0.7294], ["N", 0.7324, 0.4471, 0.8611], ["Al", 0.2703, 0.6109, 0.7264], ["N", 0.3496, 0.4505, 0.9126], ["O", 0.5483, 0.0346, 0.7534], ["O", 0.3979, 0.2712, 0.861], ["O", 0.3494, 0.6735, 0.9597]]}, "structure_after_r2scan": {"lattice_angstrom": [[9.567, 5.524, 0.0], [-9.567, 5.524, 0.0], [0.0, 0.0, 45.711]], "sites_fractional": [["Ga", 0.0024, 0.504, 0.6145], ["Ga", 0.1794, 0.8342, 0.6163], ["Ga", 0.0077, 0.9996, 0.6108], ["Ga", 0.1659, 0.3293, 0.6136], ["Ga", 0.3251, 0.6568, 0.6155], ["Ga", 0.3341, 0.1648, 0.6122], ["Ga", 0.4983, 0.4953, 0.6149], ["Ga", 0.6766, 0.8376, 0.6156], ["Ga", 0.5031, 0.0001, 0.6141], ["Ga", 0.6644, 0.3343, 0.6131], ["Ga", 0.8377, 0.6701, 0.6125], ["Ga", 0.8382, 0.1733, 0.6126], ["N", 0.1674, 0.6658, 0.5993], ["N", 0.3382, 1.0, 0.5996], ["N", 0.1695, 0.1671, 0.5981], ["N", 0.3344, 0.4966, 0.5998], ["N", 0.5019, 0.8282, 0.6027], ["N", 0.4996, 0.3331, 0.5988], ["N", 0.6669, 0.6669, 0.6014], ["N", 0.8386, 0.0029, 0.5997], ["N", 0.6673, 0.1683, 0.5996], ["N", 0.8338, 0.5003, 0.5998], ["N", 0.0079, 0.8308, 0.5996], ["N", 0.0049, 0.3393, 0.5999], ["Ga", 0.1667, 0.6667, 0.5573], ["Ga", 0.3335, 0.9994, 0.5572], ["Ga", 0.1675, 0.1676, 0.5562], ["Ga", 0.3335, 0.4998, 0.5575], ["Ga", 0.4997, 0.8318, 0.5583], ["Ga", 0.4998, 0.3336, 0.5568], ["Ga", 0.6658, 0.6665, 0.5576], ["Ga", 0.8336, 0.0003, 0.5569], ["Ga", 0.6661, 0.167, 0.557], ["Ga", 0.8337, 0.4998, 0.5571], ["Ga", 0.002, 0.8325, 0.557], ["Ga", 0.0014, 0.3351, 0.5572], ["N", 0.0, 0.5, 0.543], ["N", 0.1667, 0.8333, 0.543], ["N", 0.0, 0.0, 0.543], ["N", 0.1667, 0.3333, 0.543], ["N", 0.3333, 0.6667, 0.543], ["N", 0.3333, 0.1667, 0.543], ["N", 0.5, 0.5, 0.543], ["N", 0.6667, 0.8333, 0.543], ["N", 0.5, 0.0, 0.543], ["N", 0.6667, 0.3333, 0.543], ["N", 0.8333, 0.6667, 0.543], ["N", 0.8333, 0.1667, 0.543], ["Ga", 0.0, 0.5, 0.5002], ["Ga", 0.1667, 0.8333, 0.5002], ["Ga", 0.0, 0.0, 0.5002], ["Ga", 0.1667, 0.3333, 0.5002], ["Ga", 0.3333, 0.6667, 0.5002], ["Ga", 0.3333, 0.1667, 0.5002], ["Ga", 0.5, 0.5, 0.5002], ["Ga", 0.6667, 0.8333, 0.5002], ["Ga", 0.5, 0.0, 0.5002], ["Ga", 0.6667, 0.3333, 0.5002], ["Ga", 0.8333, 0.6667, 0.5002], ["Ga", 0.8333, 0.1667, 0.5002], ["N", 0.1667, 0.6667, 0.4862], ["N", 0.3333, 1.0, 0.4862], ["N", 0.1667, 0.1667, 0.4862], ["N", 0.3333, 0.5, 0.4862], ["N", 0.5, 0.8333, 0.4862], ["N", 0.5, 0.3333, 0.4862], ["N", 0.6667, 0.6667, 0.4862], ["N", 0.8333, 1.0, 0.4862], ["N", 0.6667, 0.1667, 0.4862], ["N", 0.8333, 0.5, 0.4862], ["N", 0.0, 0.8333, 0.4862], ["N", 1.0, 0.3333, 0.4862], ["Ga", 0.1667, 0.6667, 0.4433], ["Ga", 0.3333, 1.0, 0.4433], ["Ga", 0.1667, 0.1667, 0.4433], ["Ga", 0.3333, 0.5, 0.4433], ["Ga", 0.5, 0.8333, 0.4433], ["Ga", 0.5, 0.3333, 0.4433], ["Ga", 0.6667, 0.6667, 0.4433], ["Ga", 0.8333, 1.0, 0.4433], ["Ga", 0.6667, 0.1667, 0.4433], ["Ga", 0.8333, 0.5, 0.4433], ["Ga", 0.0, 0.8333, 0.4433], ["Ga", 1.0, 0.3333, 0.4433], ["N", 0.0, 0.5, 0.4293], ["N", 0.1667, 0.8333, 0.4293], ["N", 0.0, 0.0, 0.4293], ["N", 0.1667, 0.3333, 0.4293], ["N", 0.3333, 0.6667, 0.4293], ["N", 0.3333, 0.1667, 0.4293], ["N", 0.5, 0.5, 0.4293], ["N", 0.6667, 0.8333, 0.4293], ["N", 0.5, 0.0, 0.4293], ["N", 0.6667, 0.3333, 0.4293], ["N", 0.8333, 0.6667, 0.4293], ["N", 0.8333, 0.1667, 0.4293], ["Ga", 0.0, 0.5, 0.3865], ["Ga", 0.1667, 0.8333, 0.3865], ["Ga", 0.0, 0.0, 0.3865], ["Ga", 0.1667, 0.3333, 0.3865], ["Ga", 0.3333, 0.6667, 0.3865], ["Ga", 0.3333, 0.1667, 0.3865], ["Ga", 0.5, 0.5, 0.3865], ["Ga", 0.6667, 0.8333, 0.3865], ["Ga", 0.5, 0.0, 0.3865], ["Ga", 0.6667, 0.3333, 0.3865], ["Ga", 0.8333, 0.6667, 0.3865], ["Ga", 0.8333, 0.1667, 0.3865], ["N", 0.1667, 0.6667, 0.3725], ["N", 0.3333, 1.0, 0.3725], ["N", 0.1667, 0.1667, 0.3725], ["N", 0.3333, 0.5, 0.3725], ["N", 0.5, 0.8333, 0.3725], ["N", 0.5, 0.3333, 0.3725], ["N", 0.6667, 0.6667, 0.3725], ["N", 0.8333, 1.0, 0.3725], ["N", 0.6667, 0.1667, 0.3725], ["N", 0.8333, 0.5, 0.3725], ["N", 0.0, 0.8333, 0.3725], ["N", 1.0, 0.3333, 0.3725], ["H", 0.3333, 1.0, 0.3502], ["H", 0.1667, 0.1667, 0.3502], ["H", 0.3333, 0.5, 0.3502], ["H", 0.5, 0.8333, 0.3502], ["H", 0.6667, 0.6667, 0.3502], ["H", 0.6667, 0.1667, 0.3502], ["H", 0.8333, 0.5, 0.3502], ["H", 0.0, 0.8333, 0.3502], ["H", 1.0, 0.3333, 0.3502], ["Ga", 0.0003, 0.5023, 0.9981], ["Ga", 0.1686, 0.83, 0.0017], ["Ga", 0.9984, 0.0002, 0.9995], ["Ga", 0.1595, 0.336, 0.9995], ["Ga", 0.3341, 0.6695, 0.0016], ["Ga", 0.3298, 0.1669, 0.999], ["Ga", 0.4964, 0.501, 0.0046], ["Ga", 0.6679, 0.833, 0.9979], ["Ga", 0.4994, 0.003, 0.9983], ["Ga", 0.6612, 0.3327, 0.0004], ["Ga", 0.8359, 0.6676, 0.9997], ["Ga", 0.8275, 0.1692, 0.0], ["N", 0.1644, 0.6618, 0.0152], ["N", 0.331, 0.0015, 0.0139], ["N", 0.1633, 0.1696, 0.0128], ["N", 0.3274, 0.5005, 0.0154], ["N", 0.5029, 0.8358, 0.0135], ["N", 0.495, 0.3312, 0.0147], ["N", 0.669, 0.6665, 0.0142], ["N", 0.8334, 0.0039, 0.0129], ["N", 0.662, 0.1677, 0.0144], ["N", 0.8321, 0.4993, 0.0128], ["N", 0.0018, 0.8348, 0.0141], ["N", 0.9945, 0.3351, 0.0138], ["Ga", 0.166, 0.6652, 0.0573], ["Ga", 0.3336, 0.0006, 0.0565], ["Ga", 0.1663, 0.1672, 0.0561], ["Ga", 0.3315, 0.5, 0.0575], ["Ga", 0.5012, 0.8343, 0.0562], ["Ga", 0.4992, 0.332, 0.0572], ["Ga", 0.6681, 0.6678, 0.0569], ["Ga", 0.8333, 0.0007, 0.0561], ["Ga", 0.6657, 0.1663, 0.0567], ["Ga", 0.8336, 0.5, 0.0562], ["Ga", 0.0004, 0.8338, 0.0567], ["Ga", 0.9992, 0.3339, 0.0565], ["N", 0.0, 0.5, 0.0708], ["N", 0.1667, 0.8333, 0.0708], ["N", 0.0, 0.0, 0.0708], ["N", 0.1667, 0.3333, 0.0708], ["N", 0.3333, 0.6667, 0.0708], ["N", 0.3333, 0.1667, 0.0708], ["N", 0.5, 0.5, 0.0708], ["N", 0.6667, 0.8333, 0.0708], ["N", 0.5, 0.0, 0.0708], ["N", 0.6667, 0.3333, 0.0708], ["N", 0.8333, 0.6667, 0.0708], ["N", 0.8333, 0.1667, 0.0708], ["Ga", 0.0, 0.5, 0.1136], ["Ga", 0.1667, 0.8333, 0.1136], ["Ga", 0.0, 0.0, 0.1136], ["Ga", 0.1667, 0.3333, 0.1136], ["Ga", 0.3333, 0.6667, 0.1136], ["Ga", 0.3333, 0.1667, 0.1136], ["Ga", 0.5, 0.5, 0.1136], ["Ga", 0.6667, 0.8333, 0.1136], ["Ga", 0.5, 0.0, 0.1136], ["Ga", 0.6667, 0.3333, 0.1136], ["Ga", 0.8333, 0.6667, 0.1136], ["Ga", 0.8333, 0.1667, 0.1136], ["N", 0.1667, 0.6667, 0.1276], ["N", 0.3333, 1.0, 0.1276], ["N", 0.1667, 0.1667, 0.1276], ["N", 0.3333, 0.5, 0.1276], ["N", 0.5, 0.8333, 0.1276], ["N", 0.5, 0.3333, 0.1276], ["N", 0.6667, 0.6667, 0.1276], ["N", 0.8333, 1.0, 0.1276], ["N", 0.6667, 0.1667, 0.1276], ["N", 0.8333, 0.5, 0.1276], ["N", 0.0, 0.8333, 0.1276], ["N", 1.0, 0.3333, 0.1276], ["Ga", 0.1667, 0.6667, 0.1704], ["Ga", 0.3333, 1.0, 0.1704], ["Ga", 0.1667, 0.1667, 0.1704], ["Ga", 0.3333, 0.5, 0.1704], ["Ga", 0.5, 0.8333, 0.1704], ["Ga", 0.5, 0.3333, 0.1704], ["Ga", 0.6667, 0.6667, 0.1704], ["Ga", 0.8333, 1.0, 0.1704], ["Ga", 0.6667, 0.1667, 0.1704], ["Ga", 0.8333, 0.5, 0.1704], ["Ga", 0.0, 0.8333, 0.1704], ["Ga", 1.0, 0.3333, 0.1704], ["N", 0.0, 0.5, 0.1845], ["N", 0.1667, 0.8333, 0.1845], ["N", 0.0, 0.0, 0.1845], ["N", 0.1667, 0.3333, 0.1845], ["N", 0.3333, 0.6667, 0.1845], ["N", 0.3333, 0.1667, 0.1845], ["N", 0.5, 0.5, 0.1845], ["N", 0.6667, 0.8333, 0.1845], ["N", 0.5, 0.0, 0.1845], ["N", 0.6667, 0.3333, 0.1845], ["N", 0.8333, 0.6667, 0.1845], ["N", 0.8333, 0.1667, 0.1845], ["Ga", 0.0, 0.5, 0.2273], ["Ga", 0.1667, 0.8333, 0.2273], ["Ga", 0.0, 0.0, 0.2273], ["Ga", 0.1667, 0.3333, 0.2273], ["Ga", 0.3333, 0.6667, 0.2273], ["Ga", 0.3333, 0.1667, 0.2273], ["Ga", 0.5, 0.5, 0.2273], ["Ga", 0.6667, 0.8333, 0.2273], ["Ga", 0.5, 0.0, 0.2273], ["Ga", 0.6667, 0.3333, 0.2273], ["Ga", 0.8333, 0.6667, 0.2273], ["Ga", 0.8333, 0.1667, 0.2273], ["N", 0.1667, 0.6667, 0.2413], ["N", 0.3333, 1.0, 0.2413], ["N", 0.1667, 0.1667, 0.2413], ["N", 0.3333, 0.5, 0.2413], ["N", 0.5, 0.8333, 0.2413], ["N", 0.5, 0.3333, 0.2413], ["N", 0.6667, 0.6667, 0.2413], ["N", 0.8333, 1.0, 0.2413], ["N", 0.6667, 0.1667, 0.2413], ["N", 0.8333, 0.5, 0.2413], ["N", 0.0, 0.8333, 0.2413], ["N", 1.0, 0.3333, 0.2413], ["H", 0.3333, 1.0, 0.2636], ["H", 0.1667, 0.1667, 0.2636], ["H", 0.3333, 0.5, 0.2636], ["H", 0.5, 0.8333, 0.2636], ["H", 0.6667, 0.6667, 0.2636], ["H", 0.6667, 0.1667, 0.2636], ["H", 0.8333, 0.5, 0.2636], ["H", 0.0, 0.8333, 0.2636], ["H", 1.0, 0.3333, 0.2636], ["O", 0.7806, 0.2092, 0.8606], ["Al", 0.5633, 0.3867, 0.8768], ["Sn", 0.9144, 0.0785, 0.7971], ["N", 0.1654, 0.1039, 0.9027], ["O", 0.0945, 0.5229, 0.7079], ["O", 0.3116, 0.1685, 0.958], ["O", 0.0231, 0.4404, 0.861], ["O", 0.184, 0.2988, 0.8552], ["O", 0.1086, 0.5497, 0.7983], ["O", 0.2676, 0.5026, 0.7581], ["O", 0.6232, 0.3211, 0.96], ["O", 0.1685, 0.2987, 0.6538], ["Al", 0.6746, 0.9803, 0.7388], ["O", 0.9831, 0.5404, 0.6545], ["Sn", 0.9013, 0.8619, 0.6775], ["O", 0.4903, 0.2232, 0.9072], ["O", 0.5378, 0.4879, 0.7346], ["Al", 0.9293, 0.839, 0.8269], ["O", 0.5346, 0.7528, 0.8877], ["Al", 0.9882, 0.9583, 0.8862], ["Al", 0.229, 0.846, 0.7256], ["O", 0.2426, 0.8205, 0.6531], ["N", 0.318, 0.0124, 0.8036], ["Al", 0.9664, 0.1062, 0.7302], ["O", 0.1225, 0.8681, 0.9213], ["Sn", 0.4982, 0.3747, 0.9367], ["O", 0.7062, 0.8223, 0.9601], ["Al", 0.3478, 0.827, 0.9447], ["Al", 0.1487, 0.6546, 0.6754], ["Al", 0.4423, 0.8623, 0.7705], ["O", 0.9477, 0.6087, 0.7527], ["Al", 0.1448, 0.9332, 0.7886], ["Al", 0.5094, 0.5909, 0.8904], ["O", 0.0617, 0.2804, 0.8054], ["O", 0.0771, 0.7567, 0.7016], ["Al", 0.9799, 0.5981, 0.7908], ["Sn", 0.6834, 0.5203, 0.8211], ["O", 0.0282, 0.0569, 0.6989], ["O", 0.5979, 0.2142, 0.8089], ["O", 0.6769, 0.3121, 0.7503], ["O", 0.5186, 0.5211, 0.8557], ["Al", 0.3057, 0.461, 0.6698], ["O", 0.3337, 0.166, 0.6523], ["O", 0.8202, 0.1179, 0.7139], ["O", 0.573, 0.9251, 0.7034], ["O", 0.8163, 0.4599, 0.8017], ["O", 0.2905, 0.5131, 0.8279], ["O", 0.4605, 0.3654, 0.8087], ["Al", 0.1084, 0.3881, 0.8371], ["O", 0.8374, 0.6792, 0.6541], ["O", 0.5262, 0.9766, 0.8506], ["N", 0.8395, 0.9807, 0.7575], ["Al", 0.1648, 0.0314, 0.9388], ["N", 0.6257, 0.5264, 0.907], ["O", 0.3664, 0.9998, 0.71], ["Al", 0.8522, 0.3865, 0.873], ["Al", 0.6591, 0.1255, 0.8325], ["O", 0.3141, 0.9845, 0.8679], ["O", 0.2597, 0.5806, 0.6525], ["Al", 0.8438, 0.8213, 0.9438], ["O", 0.7445, 0.8844, 0.6568], ["O", 0.1195, 0.2457, 0.7473], ["O", 0.1843, 0.7865, 0.9629], ["Al", 0.4684, 0.3096, 0.6726], ["O", 0.7679, 0.1381, 0.8032], ["Al", 0.7556, 0.2867, 0.7838], ["O", 0.3089, 0.2753, 0.6962], ["Al", 0.0211, 0.6855, 0.9402], ["N", 0.4878, 0.9958, 0.9576], ["O", 0.6556, 0.3794, 0.6523], ["O", 0.8794, 0.6913, 0.959], ["N", 0.9205, 0.3266, 0.7622], ["O", 0.4521, 0.4823, 0.9654], ["O", 0.8165, 0.2107, 0.9608], ["O", 0.3976, 0.2058, 0.7568], ["Al", 0.4872, 0.143, 0.7338], ["O", 0.3336, 0.5168, 0.7058], ["O", 0.7916, 0.8854, 0.8145], ["Sn", 0.1553, 0.7982, 0.8814], ["Al", 0.8272, 0.129, 0.8884], ["Al", 0.6376, 0.4145, 0.727], ["Al", 0.8175, 0.5163, 0.6665], ["Al", 0.9459, 0.3486, 0.9389], ["O", 0.839, 0.7728, 0.7154], ["O", 0.3983, 0.8117, 0.8064], ["O", 0.5741, 0.8191, 0.762], ["O", 0.6567, 0.0359, 0.9052], ["O", 0.8074, 0.3288, 0.9126], ["O", 0.9959, 0.5151, 0.9558], ["Sn", 0.6333, 0.1637, 0.935], ["Al", 0.2643, 0.6513, 0.8184], ["O", 0.534, 0.0062, 0.6543], ["O", 0.1211, 0.8888, 0.7501], ["O", 0.0151, 0.7624, 0.8043], ["O", 0.9828, 0.2541, 0.9111], ["O", 0.8448, 0.2012, 0.6518], ["Sn", 0.7202, 0.0435, 0.6752], ["Al", 0.1729, 0.1523, 0.6719], ["O", 0.3396, 0.8201, 0.906], ["O", 0.1477, 0.3767, 0.9599], ["O", 0.9711, 0.6304, 0.9], ["O", 0.3038, 0.7454, 0.6985], ["Al", 0.3636, 0.3935, 0.8378], ["Al", 0.1002, 0.382, 0.7726], ["Al", 0.7112, 0.8029, 0.7797], ["O", 0.2285, 0.7447, 0.8465], ["O", 0.8028, 0.6929, 0.848], ["Al", 0.8052, 0.6306, 0.8852], ["O", 0.0429, 0.8807, 0.86], ["O", 0.7985, 0.4918, 0.7047], ["O", 0.8598, 0.8069, 0.9059], ["Al", 0.3178, 0.5064, 0.9482], ["O", 0.9075, 0.0457, 0.8736], ["O", 0.0495, 0.0061, 0.8055], ["Al", 0.3289, 0.1292, 0.884], ["Al", 0.5095, 0.8913, 0.8861], ["Sn", 0.3331, 0.3706, 0.7358], ["O", 0.7026, 0.644, 0.7875], ["Sn", 0.1677, 0.2865, 0.8979], ["Al", 0.357, 0.9234, 0.8324], ["O", 0.2868, 0.7584, 0.7505], ["O", 0.4609, 0.4625, 0.6553], ["O", 0.5419, 0.2687, 0.7033], ["O", 0.0053, 0.9783, 0.9583], ["O", 0.0528, 0.9925, 0.6496], ["Al", 0.9698, 0.7519, 0.7314], ["Al", 0.4111, 0.9095, 0.6825], ["Al", 0.4343, 0.1967, 0.7953], ["Sn", 0.915, 0.4355, 0.7294], ["N", 0.7317, 0.4449, 0.8613], ["Al", 0.271, 0.6109, 0.7265], ["N", 0.3477, 0.4513, 0.9123], ["O", 0.5487, 0.0338, 0.7535], ["O", 0.3973, 0.2704, 0.8612], ["O", 0.3483, 0.6727, 0.9596]]}, "definitions": "The barrier for holes is the channel's valence edge less the insulator's, and that for electrons is the insulator's conduction edge less the channel's. By our own rule, the glass's valence edge passes over one filled level for every 20 anions, which in oxides usually puts it 0.2 to 0.7 eV under the highest, and with nitrogen can put it further. Its conduction edge passes over up to as many empty levels that are spread over fewer than ten atoms.", "run_times": ["r²SCAN and HSE06 on the channel's crystal (4 atoms): 11 s on 16 vCPUs (Intel Xeon).", "melt, quench and vibrations of the glass with PET-MAD, 6 runs (126 atoms): 1,376 to 3,179 s each on 4 vCPUs (AMD EPYC, Intel Xeon).", "r²SCAN relaxation of the glass in the DFT code, 6 runs (126 atoms): 186 to 390 s each on 16 vCPUs (Intel Xeon).", "levels of the glass in the DFT code, once with HSE06 and twice with dielectric-dependent PBE0, 6 runs (126 atoms): 310 to 476 s each on 16 vCPUs (Intel Xeon).", "melt and quench of the insulator on the channel with PET-MAD, 10 runs (303 atoms): 723 to 2,277 s each on 16 vCPUs (AMD EPYC, Intel Xeon).", "r²SCAN relaxation of the stack in the DFT code, 10 runs (393 atoms): 369 to 1,063 s each on 16 vCPUs (Intel Xeon)."]}